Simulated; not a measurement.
{"formula": "C8H5ClO3", "space_group": "P2_1/c", "property": "spin–orbit splittings at the band edges", "method": {"name": "r²SCAN with spin–orbit coupling", "program": "dft", "known_error": "In our tests on 11 semiconductors with no atom heavier than tellurium, r²SCAN's split-off energies were typically 5% under the measured ones (in Carrier and Wei, arXiv:cond-mat/0403409), while its gaps are usually too narrow, and its spin splittings have had only one test against measurement (Sakano et al., arXiv:1205.3005)."}, "notes": ["The bands, and so the gap, were made self-consistent with spin–orbit coupling, with no atom moved.", "The crystal has an inversion, which with time reversal keeps every level twofold, so no band's spins are split.", "Coordinates of k are in the reciprocal axes of the conventional cell.", "The remaining notes are on the crystal's structure and ground state.", "In a crystal of molecules, the gap in r²SCAN+rVV10 was typically 35 to 45% narrower than by G₀W₀ in our tests."], "values": {"r²SCAN_gap_without_the_coupling_eV": 2.45, "r²SCAN_gap_with_the_coupling_eV": 2.45, "valence_top_at": "zone-boundary point k = (0.5, 0, 0)", "conduction_bottom_at": "near k = (0.33, 0, −0.17)", "valence_spin_splitting_meV": 0, "valence_spin_splitting_coefficient_α_eV_Å": 0, "conduction_spin_splitting_meV": 0, "conduction_spin_splitting_coefficient_α_eV_Å": 0}, "structure": {"cell": {"a": 7.425, "b": 3.757, "c": 25.222, "beta": 99.57}, "sites": [["C", "4e", 0.0264, 0.1033, 0.3754], ["C", "4e", 0.0409, 0.6987, 0.0781], ["C", "4e", 0.0842, 0.0954, 0.6646], ["C", "4e", 0.2085, 0.2193, 0.3675], ["C", "4e", 0.2153, 0.5994, 0.071], ["C", "4e", 0.2638, 0.188, 0.6577], ["C", "4e", 0.3272, 0.0925, 0.6104], ["C", "4e", 0.3796, 0.113, 0.1993], ["H", "4e", 0.0464, 0.1459, 0.952], ["H", "4e", 0.117, 0.1759, 0.232], ["H", "4e", 0.258, 0.1039, 0.3323], ["H", "4e", 0.4624, 0.1761, 0.6047], ["H", "4e", 0.5154, 0.0351, 0.1912], ["O", "4e", 0.0179, 0.1936, 0.7082], ["O", "4e", 0.3009, 0.0669, 0.8966], ["O", "4e", 0.3307, 0.0281, 0.242], ["Cl", "4e", 0.2948, 0.7274, 0.0132]], "relaxed_in": "r²SCAN+rVV10", "starting_structure": "a measured one from the Crystallography Open Database"}, "ground_state": {"method": "r²SCAN+rVV10", "program": "dft", "energy_above_hull_meV_per_atom": 283, "magnetic_order": "none"}, "notes_on_the_results": {"notes": ["Without the coupling, neither edge is a threefold level that lies clear of the other bands, so no split-off energy is given.", "The remaining notes are on the crystal's structure and ground state.", "Its volume ends 8% smaller than in the measured structure from which it began. The calculation leaves out thermal and zero-point expansion."]}, "run_times": {"this_property": ["r²SCAN single point, 2 runs (68 atoms): 12 s (18 k-points) and 32 s (56 k-points) on 16 vCPUs (Intel Xeon).", "r²SCAN single point with band energies, 2 runs (68 atoms, 18 k-points): 28 s (bands at 62 k-points) and 42 s (bands at 38 k-points) on 16 vCPUs (Intel Xeon).", "r²SCAN+SOC single point with band energies (68 atoms, 18 k-points, with a search for the band edges over many further k-points): 53 s on 16 vCPUs (Intel Xeon).", "Together these used 45 vCPU-minutes."]}}